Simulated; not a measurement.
{"series": "Mo adatoms at an A step (with a square microfacet) of metals' close-packed faces", "what_changes": "the substrate's metal", "about": "These values are gathered from the members' own records, and the series may have further members that aren't given here. A pair of members is compared in the methods that have both. The methods disagree on it if two put it in opposite orders, each by more than any stated margin, and it's otherwise too close to tell if one is within that margin. Signs are counted likewise. A percentage is null where the mean size is within the margin. Agreement between methods doesn't show that they're right.", "quantities": [{"quantity": "barrier for hopping along the step's foot, in eV", "methods_and_checks": ["Plane-wave PAW in the DFT code. Sites and paths were searched on a learned potential that was corrected to each member's first method, and were converged in every semilocal one, while any hybrid's values are single points. The steps lie only four to six rows apart, and wider terraces weren't tried. That, the slab's thinness and its k-mesh can each move a small value by a large part of itself. A barrier for hopping is the highest saddle on the lowest route that was found from the adatom's lowest site to a copy of it, less that site's energy. Against 5 measured barriers along steps, r²SCAN+rVV10's median error is 35% (0.27 eV), and against 10 measured Ehrlich–Schwoebel barriers it is 0.15 eV (120% of their mean size), with 0.68 eV the worst. PBEsol's are 39% and 136%, and RPBE's 30% and 98%. Always guessing the median measured value would err by 18% and 0.05 eV (44%), so both miss our marks. It was noticed afterwards that one measured descent probably counts from a trap at the step's brink. Counted so, r²SCAN+rVV10's median error falls to 0.10 eV (85%), which still misses. Real steps have kinks, at which descent can be easier."], "members": [{"member": "Mg(0001)", "note": "Its own record lists a doubt, and the adatom is only metastable on the surface.", "r²SCAN+rVV10": 0.364, "PBEsol": 0.409, "RPBE": 0.365}, {"member": "Al(111)", "note": "Its own record lists a doubt, and the adatom is only metastable on the surface.", "r²SCAN+rVV10": 0.634, "PBEsol": 0.57, "RPBE": 0.54}, {"member": "Co(0001)", "note": "Its own record lists a doubt.", "RPBE": 0.522, "r²SCAN+rVV10": 0.342}, {"member": "fcc Co(111)", "note": "Its own record lists a doubt, and the adatom is only metastable on the surface.", "RPBE": 0.243, "r²SCAN+rVV10": 0.235}, {"member": "Cu(111)", "note": "Its own record lists a doubt, and the adatom is only metastable on the surface.", "r²SCAN+rVV10": 0.241, "PBEsol": 0.328, "RPBE": 0.263}, {"member": "Zn(0001)", "note": "Its own record lists a doubt, and the adatom is only metastable on the surface.", "r²SCAN+rVV10": 0.481, "PBEsol": 0.942, "RPBE": 0.871}, {"member": "Zr(0001)", "note": "Its own record lists a doubt.", "PBEsol": 0.818, "r²SCAN+rVV10": 0.967, "RPBE": 0.861}, {"member": "Rh(111)", "note": "Its own record lists a doubt, and the adatom is only metastable on the surface.", "PBEsol": 0.857, "r²SCAN+rVV10": 0.833, "RPBE": 0.797}, {"member": "Pd(111)", "note": "Its own record lists a doubt, and the adatom is only metastable on the surface.", "PBEsol": 0.883, "r²SCAN+rVV10": 0.746, "RPBE": 0.796}, {"member": "Ag(111)", "note": "Its own record lists a doubt, and the adatom is only metastable on the surface.", "r²SCAN+rVV10": 0.262, "PBEsol": 0.368, "RPBE": 0.271}, {"member": "Hf(0001)", "note": "Its own record lists a doubt.", "PBEsol": 0.945, "r²SCAN+rVV10": 0.875, "RPBE": 0.943}, {"member": "Re(0001)", "r²SCAN+rVV10": 0.73, "PBEsol": 0.781, "RPBE": 0.747}, {"member": "Os(0001)", "r²SCAN+rVV10": 1.463, "PBEsol": 1.493, "RPBE": 1.376}, {"member": "Ir(111)", "r²SCAN+rVV10": 1.258, "PBEsol": 1.248, "RPBE": 1.179}, {"member": "Au(111)", "note": "Its own record lists a doubt, and the adatom is only metastable on the surface.", "r²SCAN+rVV10": 0.48, "PBEsol": 0.645, "RPBE": 0.503}], "agreement": {"margin": 0.02, "RPBE against r²SCAN+rVV10": {"on_each_member's_sign": {"agree": 15, "disagree": 0}, "on_each_pair's_order": {"agree": 91, "disagree": 6, "too_close_to_tell": 8}, "mean_difference": 0.0244, "mean_absolute_difference_as_percent_of_the_mean_size": 11.8, "mean_absolute_difference_in_changes_between_members_as_percent_of_their_mean_size": 29.4}, "PBEsol against r²SCAN+rVV10": {"on_each_member's_sign": {"agree": 13, "disagree": 0}, "on_each_pair's_order": {"agree": 65, "disagree": 10, "too_close_to_tell": 3}, "mean_difference": 0.0733, "mean_absolute_difference_as_percent_of_the_mean_size": 15.0, "mean_absolute_difference_in_changes_between_members_as_percent_of_their_mean_size": 34.5}}}, {"quantity": "adsorption energy at the step's foot, in eV", "methods_and_checks": ["Plane-wave PAW in the DFT code. Sites and paths were searched on a learned potential that was corrected to each member's first method, and were converged in every semilocal one, while any hybrid's values are single points. The steps lie only four to six rows apart, and wider terraces weren't tried. That, the slab's thinness and its k-mesh can each move a small value by a large part of itself. An adsorption energy is from the clean slab and the free atom, and is negative where the atom binds. Against 26 measured adsorption energies of metal atoms, nearly all on metals, r²SCAN+rVV10's median error is 26% (0.53 eV; always guessing the measured median gives 15%), and it binds too strongly in 21. That misses our mark of 10%."], "members": [{"member": "Mg(0001)", "note": "Its own record lists a doubt, and the adatom is only metastable on the surface.", "r²SCAN+rVV10": -2.604, "PBEsol": -3.042, "RPBE": -2.318}, {"member": "Al(111)", "note": "Its own record lists a doubt, and the adatom is only metastable on the surface.", "r²SCAN+rVV10": -4.14, "PBEsol": -5.3, "RPBE": -4.107}, {"member": "Ti(0001)", "note": "Its own record lists a doubt, and the adatom is only metastable on the surface.", "PBEsol": -6.4, "r²SCAN+rVV10": -5.135, "RPBE": -5.041}, {"member": "Co(0001)", "note": "Its own record lists a doubt.", "RPBE": -4.232, "r²SCAN+rVV10": -4.136}, {"member": "fcc Co(111)", "note": "Its own record lists a doubt, and the adatom is only metastable on the surface.", "RPBE": -4.196, "r²SCAN+rVV10": -3.963}, {"member": "Cu(111)", "note": "Its own record lists a doubt, and the adatom is only metastable on the surface.", "r²SCAN+rVV10": -3.345, "PBEsol": -3.924, "RPBE": -2.756}, {"member": "Zn(0001)", "note": "Its own record lists a doubt, and the adatom is only metastable on the surface.", "r²SCAN+rVV10": -3.36, "PBEsol": -4.432, "RPBE": -3.354}, {"member": "Zr(0001)", "note": "Its own record lists a doubt.", "PBEsol": -6.419, "r²SCAN+rVV10": -5.149, "RPBE": -5.058}, {"member": "Ru(0001)", "note": "Its own record lists a doubt.", "PBEsol": -7.073}, {"member": "Rh(111)", "note": "Its own record lists a doubt, and the adatom is only metastable on the surface.", "PBEsol": -6.955, "r²SCAN+rVV10": -5.824, "RPBE": -5.409}, {"member": "Pd(111)", "note": "Its own record lists a doubt, and the adatom is only metastable on the surface.", "PBEsol": -6.186, "r²SCAN+rVV10": -4.936, "RPBE": -4.596}, {"member": "Ag(111)", "note": "Its own record lists a doubt, and the adatom is only metastable on the surface.", "r²SCAN+rVV10": -2.626, "PBEsol": -3.075, "RPBE": -2.028}, {"member": "Hf(0001)", "note": "Its own record lists a doubt.", "PBEsol": -6.25, "r²SCAN+rVV10": -5.07, "RPBE": -4.898}, {"member": "Re(0001)", "r²SCAN+rVV10": -6.02, "PBEsol": -7.115, "RPBE": -5.701}, {"member": "Os(0001)", "r²SCAN+rVV10": -6.532, "PBEsol": -7.548, "RPBE": -6.074}, {"member": "Ir(111)", "r²SCAN+rVV10": -6.512, "PBEsol": -7.492, "RPBE": -6.001}, {"member": "Pt(111)", "note": "Its own record lists a doubt, and the adatom is only metastable on the surface.", "PBEsol": -6.832, "r²SCAN+rVV10": -5.808, "RPBE": -5.339}, {"member": "Au(111)", "note": "Its own record lists a doubt, and the adatom is only metastable on the surface.", "r²SCAN+rVV10": -3.487, "PBEsol": -4.038, "RPBE": -2.887}], "agreement": {"margin": 0.02, "all methods": {"on_each_member's_sign": {"agree": 17, "disagree": 0}, "on_each_pair's_order": {"agree": 128, "disagree": 3, "too_close_to_tell": 5}}, "RPBE against r²SCAN+rVV10": {"on_each_member's_sign": {"agree": 17, "disagree": 0}, "on_each_pair's_order": {"agree": 128, "disagree": 3, "too_close_to_tell": 5}, "mean_difference": 0.274, "mean_absolute_difference_as_percent_of_the_mean_size": 6.8, "mean_absolute_difference_in_changes_between_members_as_percent_of_their_mean_size": 20.0}, "PBEsol against r²SCAN+rVV10": {"on_each_member's_sign": {"agree": 15, "disagree": 0}, "on_each_pair's_order": {"agree": 100, "disagree": 1, "too_close_to_tell": 4}, "mean_difference": -0.964, "mean_absolute_difference_as_percent_of_the_mean_size": 20.5, "mean_absolute_difference_in_changes_between_members_as_percent_of_their_mean_size": 21.0}}}, {"quantity": "Ehrlich–Schwoebel barrier, by a hop, in eV", "methods_and_checks": ["Plane-wave PAW in the DFT code. Sites and paths were searched on a learned potential that was corrected to each member's first method, and were converged in every semilocal one, while any hybrid's values are single points. The steps lie only four to six rows apart, and wider terraces weren't tried. That, the slab's thinness and its k-mesh can each move a small value by a large part of itself. An Ehrlich–Schwoebel barrier is the descent's saddle less that of the terrace's hop. Against 5 measured barriers along steps, r²SCAN+rVV10's median error is 35% (0.27 eV), and against 10 measured Ehrlich–Schwoebel barriers it is 0.15 eV (120% of their mean size), with 0.68 eV the worst. PBEsol's are 39% and 136%, and RPBE's 30% and 98%. Always guessing the median measured value would err by 18% and 0.05 eV (44%), so both miss our marks. It was noticed afterwards that one measured descent probably counts from a trap at the step's brink. Counted so, r²SCAN+rVV10's median error falls to 0.10 eV (85%), which still misses. Real steps have kinks, at which descent can be easier."], "members": [{"member": "Al(111)", "note": "Its own record lists a doubt, and the adatom is only metastable on the surface.", "r²SCAN+rVV10": 0.523, "PBEsol": 1.118}, {"member": "Co(0001)", "note": "Its own record lists a doubt.", "RPBE": 0.68, "r²SCAN+rVV10": 0.632}, {"member": "fcc Co(111)", "note": "Its own record lists a doubt, and the adatom is only metastable on the surface.", "RPBE": 0.781, "r²SCAN+rVV10": 0.79}, {"member": "Cu(111)", "note": "Its own record lists a doubt, and the adatom is only metastable on the surface.", "r²SCAN+rVV10": 0.632, "PBEsol": 0.743, "RPBE": 0.56}, {"member": "Ru(0001)", "note": "Its own record lists a doubt.", "PBEsol": 0.801, "r²SCAN+rVV10": 0.773, "RPBE": 0.696}, {"member": "Rh(111)", "note": "Its own record lists a doubt, and the adatom is only metastable on the surface.", "PBEsol": 0.936, "r²SCAN+rVV10": 0.743, "RPBE": 0.786}, {"member": "Pd(111)", "note": "Its own record lists a doubt, and the adatom is only metastable on the surface.", "PBEsol": 1.202, "r²SCAN+rVV10": 0.733, "RPBE": 0.901}, {"member": "Ag(111)", "note": "Its own record lists a doubt, and the adatom is only metastable on the surface.", "r²SCAN+rVV10": 0.455, "PBEsol": 0.566, "RPBE": 0.381}, {"member": "Re(0001)", "r²SCAN+rVV10": 0.82, "PBEsol": 0.807, "RPBE": 0.714}, {"member": "Os(0001)", "r²SCAN+rVV10": 0.381, "PBEsol": 0.541, "RPBE": 0.378}, {"member": "Ir(111)", "r²SCAN+rVV10": 0.195, "PBEsol": 0.32, "RPBE": 0.207}, {"member": "Au(111)", "note": "Its own record lists a doubt, and the adatom is only metastable on the surface.", "r²SCAN+rVV10": 0.326, "PBEsol": 0.388, "RPBE": 0.269}], "agreement": {"margin": 0.02, "RPBE against r²SCAN+rVV10": {"on_each_member's_sign": {"agree": 11, "disagree": 0}, "on_each_pair's_order": {"agree": 42, "disagree": 6, "too_close_to_tell": 7}, "mean_difference": -0.0115, "mean_absolute_difference_as_percent_of_the_mean_size": 10.3, "mean_absolute_difference_in_changes_between_members_as_percent_of_their_mean_size": 35.7}, "PBEsol against r²SCAN+rVV10": {"on_each_member's_sign": {"agree": 10, "disagree": 0}, "on_each_pair's_order": {"agree": 35, "disagree": 8, "too_close_to_tell": 2}, "mean_difference": 0.184, "mean_absolute_difference_as_percent_of_the_mean_size": 33.5, "mean_absolute_difference_in_changes_between_members_as_percent_of_their_mean_size": 81.5}}}, {"quantity": "Ehrlich–Schwoebel barrier, by exchange, in eV", "methods_and_checks": ["Plane-wave PAW in the DFT code. Sites and paths were searched on a learned potential that was corrected to each member's first method, and were converged in every semilocal one, while any hybrid's values are single points. The steps lie only four to six rows apart, and wider terraces weren't tried. That, the slab's thinness and its k-mesh can each move a small value by a large part of itself. An Ehrlich–Schwoebel barrier is the descent's saddle less that of the terrace's hop. Against 5 measured barriers along steps, r²SCAN+rVV10's median error is 35% (0.27 eV), and against 10 measured Ehrlich–Schwoebel barriers it is 0.15 eV (120% of their mean size), with 0.68 eV the worst. PBEsol's are 39% and 136%, and RPBE's 30% and 98%. Always guessing the median measured value would err by 18% and 0.05 eV (44%), so both miss our marks. It was noticed afterwards that one measured descent probably counts from a trap at the step's brink. Counted so, r²SCAN+rVV10's median error falls to 0.10 eV (85%), which still misses. Real steps have kinks, at which descent can be easier."], "members": [{"member": "Al(111)", "note": "Its own record lists a doubt, and the adatom is only metastable on the surface.", "r²SCAN+rVV10": -0.27, "PBEsol": 0.041}, {"member": "Co(0001)", "note": "Its own record lists a doubt.", "RPBE": 0.072, "r²SCAN+rVV10": 0.196}, {"member": "fcc Co(111)", "note": "Its own record lists a doubt, and the adatom is only metastable on the surface.", "RPBE": 0.15, "r²SCAN+rVV10": 0.374}, {"member": "Cu(111)", "note": "Its own record lists a doubt, and the adatom is only metastable on the surface.", "r²SCAN+rVV10": 0.363, "PBEsol": 0.157, "RPBE": 0.202}, {"member": "Ru(0001)", "note": "Its own record lists a doubt.", "PBEsol": 0.099, "r²SCAN+rVV10": 0.095, "RPBE": 0.091}, {"member": "Rh(111)", "note": "Its own record lists a doubt, and the adatom is only metastable on the surface.", "PBEsol": -0.031, "r²SCAN+rVV10": -0.032, "RPBE": -0.048}, {"member": "Pd(111)", "note": "Its own record lists a doubt, and the adatom is only metastable on the surface.", "PBEsol": 0.239, "r²SCAN+rVV10": 0.103, "RPBE": 0.21}, {"member": "Ag(111)", "note": "Its own record lists a doubt, and the adatom is only metastable on the surface.", "r²SCAN+rVV10": 0.263, "PBEsol": 0.187, "RPBE": 0.13}, {"member": "Re(0001)", "r²SCAN+rVV10": 0.377, "PBEsol": 0.303, "RPBE": 0.386}, {"member": "Os(0001)", "r²SCAN+rVV10": 0.372, "PBEsol": 0.373, "RPBE": 0.354}, {"member": "Ir(111)", "r²SCAN+rVV10": -0.101, "PBEsol": -0.083, "RPBE": -0.115}, {"member": "Au(111)", "note": "Its own record lists a doubt, and the adatom is only metastable on the surface.", "r²SCAN+rVV10": -0.035, "PBEsol": -0.16, "RPBE": -0.154}], "agreement": {"margin": 0.02, "RPBE against r²SCAN+rVV10": {"on_each_member's_sign": {"agree": 11, "disagree": 0}, "on_each_pair's_order": {"agree": 40, "disagree": 4, "too_close_to_tell": 11}, "mean_difference": -0.0634, "mean_absolute_difference_as_percent_of_the_mean_size": 40.2, "mean_absolute_difference_in_changes_between_members_as_percent_of_their_mean_size": 51.3}, "PBEsol against r²SCAN+rVV10": {"on_each_member's_sign": {"agree": 9, "disagree": 1}, "on_each_pair's_order": {"agree": 33, "disagree": 7, "too_close_to_tell": 5}, "mean_difference": -0.001, "mean_absolute_difference_as_percent_of_the_mean_size": 47.3, "mean_absolute_difference_in_changes_between_members_as_percent_of_their_mean_size": 59.8}}}, {"quantity": "energy at the step's foot, from the terrace, in eV", "methods_and_checks": ["Plane-wave PAW in the DFT code. Sites and paths were searched on a learned potential that was corrected to each member's first method, and were converged in every semilocal one, while any hybrid's values are single points. The steps lie only four to six rows apart, and wider terraces weren't tried. That, the slab's thinness and its k-mesh can each move a small value by a large part of itself. It is negative where the step's foot binds the adatom more strongly than the terrace does. It wasn't checked against measurements."], "members": [{"member": "Al(111)", "note": "Its own record lists a doubt, and the adatom is only metastable on the surface.", "r²SCAN+rVV10": -1.521, "PBEsol": -1.596, "RPBE": -1.434}, {"member": "Co(0001)", "note": "Its own record lists a doubt.", "RPBE": -0.849, "r²SCAN+rVV10": -0.813}, {"member": "fcc Co(111)", "note": "Its own record lists a doubt, and the adatom is only metastable on the surface.", "RPBE": -0.632, "r²SCAN+rVV10": -0.612}, {"member": "Cu(111)", "note": "Its own record lists a doubt, and the adatom is only metastable on the surface.", "r²SCAN+rVV10": -0.782, "PBEsol": -1.007, "RPBE": -0.715}, {"member": "Ru(0001)", "note": "Its own record lists a doubt.", "PBEsol": -1.183}, {"member": "Rh(111)", "note": "Its own record lists a doubt, and the adatom is only metastable on the surface.", "PBEsol": -1.213, "r²SCAN+rVV10": -1.19, "RPBE": -0.998}, {"member": "Pd(111)", "note": "Its own record lists a doubt, and the adatom is only metastable on the surface.", "PBEsol": -1.541, "r²SCAN+rVV10": -1.527, "RPBE": -1.297}, {"member": "Ag(111)", "note": "Its own record lists a doubt, and the adatom is only metastable on the surface.", "r²SCAN+rVV10": -0.677, "PBEsol": -0.828, "RPBE": -0.567}, {"member": "Re(0001)", "r²SCAN+rVV10": -1.041, "PBEsol": -1.091, "RPBE": -0.917}, {"member": "Os(0001)", "r²SCAN+rVV10": -1.517, "PBEsol": -1.513, "RPBE": -1.292}, {"member": "Ir(111)", "r²SCAN+rVV10": -1.575, "PBEsol": -1.569, "RPBE": -1.31}, {"member": "Pt(111)", "note": "Its own record lists a doubt, and the adatom is only metastable on the surface.", "PBEsol": -1.5, "r²SCAN+rVV10": -1.513, "RPBE": -1.195}, {"member": "Au(111)", "note": "Its own record lists a doubt, and the adatom is only metastable on the surface.", "r²SCAN+rVV10": -0.968, "PBEsol": -1.16, "RPBE": -0.839}], "agreement": {"margin": 0.02, "RPBE against r²SCAN+rVV10": {"on_each_member's_sign": {"agree": 12, "disagree": 0}, "on_each_pair's_order": {"agree": 55, "disagree": 2, "too_close_to_tell": 9}, "mean_difference": 0.141, "mean_absolute_difference_as_percent_of_the_mean_size": 13.1, "mean_absolute_difference_in_changes_between_members_as_percent_of_their_mean_size": 29.7}, "PBEsol against r²SCAN+rVV10": {"on_each_member's_sign": {"agree": 10, "disagree": 0}, "on_each_pair's_order": {"agree": 37, "disagree": 2, "too_close_to_tell": 6}, "mean_difference": -0.0707, "mean_absolute_difference_as_percent_of_the_mean_size": 6.1, "mean_absolute_difference_in_changes_between_members_as_percent_of_their_mean_size": 25.3}}}]}